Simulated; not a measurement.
{"film": "amorphous In–Ga–Zn oxide (In:Ga:Zn = 4:1:1)", "defect": "an oxygen vacancy", "series": "Oxygen vacancies in amorphous In–Ga–Zn oxide (In:Ga:Zn = 4:1:1), from site to site", "method": "Plane-wave PAW DFT in our DFT code, at the one k-point (¼, ¼, ¼) and at the film's own fixed lattice. r²SCAN found the structures, with the middle of a smooth cutoff at 330 eV in the searches and then at 540 eV. HSE06, DD-PBE0 and HISS are single points at those structures, at 510 eV. DD-PBE0 has 1/ε∞ = 0.257 of exact exchange, by the film's calculated ε∞, and HISS is a double range-separated hybrid. An even number of electrons was relaxed without spin, and then tested for a lower magnetic state in r²SCAN, but in the hybrids only at saddles with a narrow gap. \"HSE06, relaxed\" is no single point, but has each structure converged again in HSE06. At each charge DFT relaxed starting structures about the site, and for a full shell that stayed there a learned potential proposed more. The lowest form at the site was taken, which needn't be the lowest in the cell. Where hops were searched, it then settled, step by step, into any lower minimum that it reaches with its electrons kept, either over less than 0.2 eV or, if that minimum is no hop away, by a way no higher than its lowest hop. Values are for the settled form unless they say otherwise. A vacancy lies at that O site of the perfect film which is left over when all O are matched to those by the least movement, so it can move while trapped electrons stay on some of the same metals. An ionised one often settles at another site, and its main level then includes that move. Annealing, which wasn't done, would let an ionised one find lower sites and the glass close up further about it, and so raise its levels. A formation energy has the Fermi level at the conduction edge, counts O from ½O₂ and H from ½H₂ at rest, and has Kumagai and Oba's correction for a charge's images. A level (q/q′) is the Fermi level at which those charges tie. Levels are counted from the same method's conduction edge in the perfect cell, with its atoms at rest, so a negative one is in the gap and a positive one in the band. That edge is at Γ, from a 2×2×2 mesh. Electrons that spread over more than a quarter of the atoms are the band's, and give no value. Atoms' shares and charges, lengths and harmonic wavenumbers are r²SCAN's. A free energy adds the ideal gas and three modes for each atom that comes or goes, and no other change in the film's vibrations or edges. To see whether the glass itself had relaxed, each full shell's form was undone, with any missing O put back in the best of up to 25 holes. A form one hop away wasn't, and may include such a gain. It's the end of one of the lowest few hops, and others may end lower. In, Ga and Zn count as bonded to O within 2.65, 2.35 and 2.5 Å, and to H within 2.45, 2.2 and 2.25. A bond to O is broken or made if it passes that by 0.15 Å on both sides. Coordinates are in Å from the O, the vacant site, the H or the middle of two H.", "film's_making": "The film is modelled by 7 cubic, periodic and stoichiometric cells of 174 atoms, with no surface and no hydrogen of their own. A learned potential cooled each from a melt, at 10 K/ps from 1,900 to 700 K, at no pressure. 1 more of this film's cells was dropped for beginning to crystallise. r²SCAN relaxed the cells to zero pressure, though a cube keeps a shear stress of about 1 GPa, and aged them: it put a vacancy (neutral, and +2) or a proton at each O, or a hydride beside each metal atom, relaxed, undid that and relaxed again, and kept any form that was over 0.04 eV lower with no O–O or metal–metal bond. A wider search can still find lower ones. A sputtered or ALD film isn't made so, and its structure may differ.", "known_errors": "At 34 sites r²SCAN's search was repeated with twice the effort and another seed. Of their 60 forms, 49 kept their energy within 0.05 eV. Seven came out lower, by up to 0.4 eV (about 30% of r²SCAN's gap), and four higher, by up to 0.75. Forms in five compositions were relaxed again in cells eight times as large, in r²SCAN at the lower cutoff and with no new search. Some bare vacancies then gave their electrons to the band, and fell by 0.4 to 1.5 eV (30% of r²SCAN's gap or more), so the small cell can hold forms that a film wouldn't. They were all three neutral ones whose filled level lay within 0.3 eV of the conduction edge, three of 13 from there to 0.7, and seven of nine at +1 within 0.6, but none of 13 deeper forms. With electrons kept at the defect, 39 levels moved by 0.05 eV (root mean square; 4% of that gap), and 81 formation energies by 0.06, but 20 others, in which more than five atoms move over 0.5 Å, by 0.18 (15%). At the same structures, 16 r²SCAN levels differed in VASP by 0.04 eV, and 40 formation energies by 0.07 (root mean squares; 3 and 5% of the gap). From each method's conduction edge, 29 levels lay on average 0.57 eV higher in r²SCAN than in the RPA with G₀W₀'s edge, and 0.40 higher in HSE06 (19 and 14% of G₀W₀'s gap). DD-PBE0's and HISS's differed from the RPA's by 2 and 5% of it (root mean squares), though their gaps are 17% wider. Where the ionised vacancy barely stays at its site, how far it settles depends on the search. ", "lab_check": "We found no measured thermodynamic level or formation energy of this defect in an amorphous film, so those and their trends with composition are unchecked. In crystalline ZnO, each method makes the vacancy deep, with no stable +1 charge, as is observed. Its filled level's depth there was 32% (1.0 eV) less than its absorption peak's energy in HSE06, which misses our bar of 0.8 eV, and 9 to 11% less in DD-PBE0 and HISS. With no bar set, 53 neutral vacancies' filled levels in amorphous InGaZnO₄ were compared with the mean optical depths of states in two sorts of transistor, which were put down to vacancies only by comparison with DFT. On average HSE06's were 17 and 31% too shallow, DD-PBE0's 36 and 13% too deep, and HISS's within 15%. HSE06's gap of amorphous InGaZnO₄ is 21% under measured ones, and DD-PBE0's and HISS's are 8 to 9% over.", "cell": {"atoms": "In48 Ga12 Zn12 O102", "side_Å": 13.05, "film's_density_g/cm³": 6.37}, "site": "cell 4, site 133 (In3Zn), an O that was chosen at random, apart from its cell's others", "that_O_in_the_perfect_film": {"its_metals_(and_how_many_O_each_has)": "Zn at 1.96 Å (5 O), In at 2.09 Å (5 O), In at 2.14 Å (6 O), In at 2.20 Å (6 O)", "Bader_charge_e": -1.27, "electron's_potential_energy_over_the_mean_at_O_eV": -0.12, "atoms_within_3.5_Å_xyz": "O 0.00 0.00 0.00; Zn -0.50 0.67 -1.77; In 1.29 1.41 0.86; In -1.53 0.13 1.49; In 0.56 -1.75 -1.21; O 1.60 -0.13 -2.18; O -1.37 -1.05 -2.14; O 0.67 2.62 -0.76; O 0.07 1.40 2.61; O 1.83 -2.28 0.49; O -0.43 -1.40 2.65; O -2.04 2.08 1.03; O -2.99 -0.85 0.32; O -0.89 -3.09 -0.13; O 2.50 0.13 2.18"}, "cell's_gap_eV": {"r²SCAN": 1.27, "HSE06": 2.29, "DD-PBE0": 3.04, "HISS": 3.21, "HSE06, relaxed": 2.35}, "calculated_static_permittivity_in_the_correction": 14.0, "charges": [{"charge": "+2", "starting_structures": "28, of which 1 went to another place or bonding", "has_settled_at_another_O_site": {"its_metals_(and_how_many_O_each_has)": "In at 2.11 Å (6 O), In at 2.15 Å (6 O), Zn at 2.28 Å (5 O), In at 2.42 Å (6 O)", "Bader_charge_e": -1.31, "electron's_potential_energy_over_the_mean_at_O_eV": 0.3}, "from_the_chosen_site_Å": 2.7, "film's_change": {"furthest_move": "O by 2.44 Å", "move_over_0.5_Å": "5 O and 3 In", "bonds_broken": "5 In–O and 1 Ga–O", "bonds_made": "5 In–O and 2 Zn–O"}, "atoms_within_3.5_Å_xyz": "In -1.31 -1.72 1.08; O -1.35 0.15 2.02; In 1.83 -0.19 -1.79; Zn -2.26 1.14 0.57; O -1.63 1.76 -1.13; In 0.15 2.63 -0.35; O 1.85 1.88 -1.32; O 1.51 2.26 1.35; O 0.09 0.12 -3.08; O -3.00 -0.72 0.17; O 3.14 -0.43 -0.28; O -1.14 2.78 1.35; In -0.10 1.61 2.90; Zn 3.06 1.36 0.54; O 0.15 -2.18 2.64; O -0.53 -3.40 0.07", "formation_energy_eV": {"r²SCAN": 2.77, "HSE06": 2.75, "DD-PBE0": 3.42, "HISS": 3.68, "HSE06, relaxed": 2.79}, "of_which_the_images'_correction_in_r²SCAN_eV": 0.38, "a_lower_form_one_hop_away": {"hop": "the vacancy moves", "barrier_in_r²SCAN_eV": 0.28, "formation_energy_eV": {"r²SCAN": 2.33, "HSE06": 2.42, "DD-PBE0": 3.09, "HISS": 3.43}}, "formation_energy_at_the_chosen_site,_before_it_settles_eV": {"r²SCAN": 2.83, "HSE06": 2.8, "DD-PBE0": 3.48, "HISS": 3.77, "HSE06, relaxed": 2.84}}, {"charge": "+1", "starting_structures": "4, of which 4 gave electrons to the conduction band", "no_form": "r²SCAN found none here, and the hybrids weren't tried."}, {"charge": "0", "starting_structures": "30, of which 9 gave electrons to the conduction band", "trapped_electrons": {"of_the_highest_filled_level": "In with 4 O has 17% (and gains 0.56 e), Zn with 4 O has 6% (and gains 0.14 e), In with 5 O has 5% (and gains 0.20 e)", "closest_of_those_metals": "In–Zn at 3.03 Å, against 3.26 in the perfect film"}, "film's_change": {"furthest_move": "O by 0.28 Å"}, "atoms_within_3.5_Å_xyz": "Zn -0.32 0.79 -1.70; In 1.26 1.25 0.84; In -1.51 0.16 1.52; In 0.55 -1.83 -1.31; O -1.32 -0.85 -1.95; O 1.58 -0.15 -2.08; O 0.60 2.51 -0.81; O 1.78 -2.25 0.44; O 0.05 1.38 2.63; O -0.43 -1.39 2.60; O -2.01 2.08 1.01; O -2.96 -0.86 0.39; O -0.88 -3.09 -0.18; O 2.50 0.06 2.27", "trapped_electrons'_Kohn–Sham_level_eV": {"r²SCAN": 0.0, "HSE06": -0.32, "DD-PBE0": -0.96, "HISS": -0.6, "HSE06, relaxed": -0.53}, "formation_energy_eV": {"r²SCAN": 3.62, "HSE06": 3.45, "DD-PBE0": 3.52, "HISS": 4.13, "HSE06, relaxed": 3.43}}], "level_(+2/0)_from_the_conduction_edge_eV": {"r²SCAN": 0.43, "HSE06": 0.35, "DD-PBE0": 0.05, "HISS": 0.22, "HSE06, relaxed": 0.32}, "that_level_with_the_lower_forms_one_hop_away_eV": {"r²SCAN": 0.64, "HSE06": 0.51, "DD-PBE0": 0.21, "HISS": 0.35}, "stable_charge_at_the_conduction_edge,_before_any_hop": {"r²SCAN": "+2", "HSE06": "+2", "DD-PBE0": "+2", "HISS": "+2", "HSE06, relaxed": "+2"}, "those_methods_agree_on_it": true, "levels_with_every_charge_at_the_chosen_site_eV": {"(+2/0)": {"r²SCAN": 0.39, "HSE06": 0.32, "DD-PBE0": 0.02, "HISS": 0.18, "HSE06, relaxed": 0.3}}, "notes": ["At charge 0, in r²SCAN, the highest filled level lies over the conduction edge or within 0.3 eV of it, so in a larger cell the band may take its electrons.", "At charge 0, r²SCAN's search found a way under 0.2 eV high on which it gives electrons to the conduction band."], "note_on_the_runs": "A run of rough relaxations has up to four, with the time of all and the steps of the longest.", "run_times": ["rough r²SCAN relaxations of a search, in our DFT code, 41 runs (173 to 174 atoms): 46 to 842 s each on 8 vCPUs (AMD EPYC, Intel Xeon).", "relaxations with a learned potential, and not DFT, 2 runs (173 atoms): 6 to 8 s each on one shared H100.", "r²SCAN relaxation and single point, in our DFT code, 4 runs (173 to 174 atoms): 304 to 349 s each on 8 vCPUs (AMD EPYC).", "single points in HSE06, DD-PBE0, HISS, with the search for lower states, in our DFT code, 4 runs (173 to 174 atoms): 38 to 53 s each on one H200.", "HSE06 relaxation and single point, in our DFT code, 4 runs (173 to 174 atoms): 21 to 25 s each on one H200.", "rough r²SCAN relaxations of a search, in our DFT code (173 atoms): 226 s on 4 vCPUs (AMD EPYC).", "the molecule O₂ in each method, in our DFT code (2 atoms): 58 s on one H200.", "r²SCAN force constants by finite differences, in our DFT code (174 atoms): 330 s on 8 vCPUs (AMD EPYC).", "r²SCAN relaxation and single point, in our DFT code (174 atoms): 15 s on one H200.", "single points in r²SCAN, HSE06, DD-PBE0, HISS, with the search for lower states, in our DFT code (174 atoms): 136 s on one H200.", "single points in HSE06, with the search for lower states, in our DFT code (174 atoms): 38 s on one H200."]}